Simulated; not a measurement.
{"formula": "Pd5Zn2Sb", "space_group": "Fmm2", "property": "electric field gradients and quadrupole couplings", "method": {"name": "r²SCAN", "program": "our DFT code", "known_error": "In our tests on 74 crystals, 83 quadrupole couplings of various elements lay typically 10% from the measured ones, and within 25% four times in five, though small ones can be far off."}, "notes": ["The gradients are for atoms at rest. Vzz is the tensor's principal value of largest size. A coupling is the size of eQVzz/h, for the isotope's tabulated quadrupole moment Q (Stone, IAEA, INDC(NDS)-0833, 2021). A site's number counts its element's sites in the structure's order.", "Spin–orbit coupling is left out, which can move the gradients at and beside Sb. In our tests it moved some heavy elements' by next to nothing, and Bi's in Bi₂Se₃ by over half."], "caution": "Some of these results are doubtful; see the notes after them.", "structure": {"cell": {"a": 5.662, "b": 9.204, "c": 9.407}, "sites": [["Pd", "4a", 0, 0, 0], ["Pd", "8b", 0.25, 0.25, 0.0621], ["Pd", "8d", 0.2421, 0, 0.2548], ["Zn", "8c", 0, 0.2376, 0.8072], ["Sb", "4a", 0, 0, 0.5078]], "relaxed_in": "r²SCAN", "starting_structure": "a calculated one from the Alexandria database"}, "values": {"sites": {"Pd1": {"Vzz_1e21_V_per_m2": 6.64, "asymmetry": 0.0, "isotope": "105Pd", "quadrupole_coupling_size_MHz": 106, "highest_NQR_line_MHz": 31.8}, "Pd2": {"Vzz_1e21_V_per_m2": -8.33, "asymmetry": 0.32, "isotope": "105Pd", "quadrupole_coupling_size_MHz": 133, "highest_NQR_line_MHz": 39.1}, "Pd3": {"Vzz_1e21_V_per_m2": -6.56, "asymmetry": 0.81, "isotope": "105Pd", "quadrupole_coupling_size_MHz": 105, "highest_NQR_line_MHz": 28.6}, "Zn": {"Vzz_1e21_V_per_m2": -2.5, "asymmetry": 0.39, "isotope": "67Zn", "quadrupole_coupling_size_MHz": 7.37, "highest_NQR_line_MHz": 2.15}, "Sb": {"Vzz_1e21_V_per_m2": 1.02, "asymmetry": 0.91, "Vzz_axis": "along b", "isotope": "121Sb", "quadrupole_coupling_size_MHz": 13.4, "highest_NQR_line_MHz": 3.59}}}, "ground_state": {"method": "r²SCAN", "program": "our DFT code", "energy_above_hull_meV_per_atom": 107, "magnetic_order": "none"}, "notes_on_the_results": {"notes": ["At Sb, a coarser mesh of k-points changes the gradient by 7%.", "By Löwdin's projections, Sb's p orbital along the axis of Vzz holds 1.13 electrons, and the two across it 1.10 each on average. These counts move charge from anions to cations, so they compare only between sites with like neighbours, and to about 0.03 electron. In our tests an imbalance of under 0.2 electron followed the gradient poorly.", "The gradient at Pd1, Pd2 and Pd3 is what is left of large parts that cancel. In our repeats of gradients over 0.3 × 10²¹ V/m² that passed our other checks, our DFT code's and VASP's sizes differed by over a quarter at 3 of 36 sites of Pd and 12 of 55 of Pt.", "At Pd1, Pd2, Pd3 and Zn, a coarser mesh of k-points may change the gradient by up to a quarter, or by 0.04 × 10²¹ V/m² where it is small.", "Where the asymmetry is near 1, Vzz's sign and axis say little.", "The remaining notes are on the crystal's structure and ground state.", "The crystal's relaxation began in space group Cm with 8 atoms in the primitive cell, and ended within 0.03 Å of the higher symmetry of space group Fmm2."]}, "run_times": {"this_property": ["Our DFT code, r²SCAN single point with electric field gradients, 2 runs (8 atoms): 60 s (1,536 k-points) and 86 s (15×15×15 k-mesh) on 16 vCPUs (Intel Xeon).", "Our DFT code, r²SCAN single point (8 atoms, 9×9×9 k-mesh): 16 s on 16 vCPUs (AMD EPYC).", "Together these used 43 vCPU-minutes."]}}